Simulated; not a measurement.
{"formula": "La6Cu6O17", "space_group": "C2/m", "property": "Raman spectrum", "method": {"name": "harmonic modes at Γ, from force constants by perturbation theory in r²SCAN", "program": "The DFT code, with our own scripts for the modes and their symmetries", "known_error": "In our tests on 8 metals, half of 23 measured Raman lines were met within 2.1%, but three were 13 to 15% off; none of those crystals had an imaginary mode at Γ."}, "notes": ["Only a few kinds of bond are examined in naming a mode's motion, so it may also stretch others.", "The lines' areas aren't calculated.", "The k-points can move a metal's low modes far: in our tests a denser mesh raised one by half in one metal, and made a large imaginary one real in another.", "Wavevectors q are in the reciprocal axes of the conventional cell. After ≡ comes the shortest equivalent one."], "caution": "Some of these results are doubtful; see the notes after them.", "values": {"lines_allowed_by_symmetry": 36, "strongest_line_cm-1": null, "strongest_line_percent_of_area": null, "strongest_line_efficiency_1e-9_per_cm_per_sr": null, "total_efficiency_1e-9_per_cm_per_sr": null, "lines": [{"frequency_cm-1": 33, "symmetry": "Bg", "kinetic_energy_and_motion": "O 91%"}, {"frequency_cm-1": 63, "symmetry": "Ag", "kinetic_energy_and_motion": "La 88%"}, {"frequency_cm-1": 88, "symmetry": "Ag", "kinetic_energy_and_motion": "La 96%"}, {"frequency_cm-1": 89, "symmetry": "Bg", "kinetic_energy_and_motion": "La 91%"}, {"frequency_cm-1": 99, "symmetry": "Bg", "kinetic_energy_and_motion": "La 79%, Cu 17%"}, {"frequency_cm-1": 141, "symmetry": "Ag", "kinetic_energy_and_motion": "La 92%"}, {"frequency_cm-1": 142, "symmetry": "Bg", "kinetic_energy_and_motion": "Cu 58%, La 38%"}, {"frequency_cm-1": 149, "symmetry": "Bg", "kinetic_energy_and_motion": "La 71%, Cu 17%"}, {"frequency_cm-1": 163, "symmetry": "Ag", "kinetic_energy_and_motion": "La 95%"}, {"frequency_cm-1": 174, "symmetry": "Ag", "kinetic_energy_and_motion": "La 94%"}, {"frequency_cm-1": 179, "symmetry": "Bg", "kinetic_energy_and_motion": "La 73%, Cu 17%"}, {"frequency_cm-1": 210, "symmetry": "Bg", "kinetic_energy_and_motion": "O 71%"}, {"frequency_cm-1": 227, "symmetry": "Bg", "kinetic_energy_and_motion": "O 73%"}, {"frequency_cm-1": 231, "symmetry": "Ag", "kinetic_energy_and_motion": "O 92%"}, {"frequency_cm-1": 241, "symmetry": "Bg", "kinetic_energy_and_motion": "O 84%"}, {"frequency_cm-1": 247, "symmetry": "Ag", "kinetic_energy_and_motion": "Cu 62%, O 29%"}, {"frequency_cm-1": 268, "symmetry": "Bg", "kinetic_energy_and_motion": "O 89%"}, {"frequency_cm-1": 272, "symmetry": "Ag", "kinetic_energy_and_motion": "O 79%, Cu 16%"}, {"frequency_cm-1": 289, "symmetry": "Ag", "kinetic_energy_and_motion": "O 96%"}, {"frequency_cm-1": 298, "symmetry": "Bg", "kinetic_energy_and_motion": "O 95%"}, {"frequency_cm-1": 334, "symmetry": "Ag", "kinetic_energy_and_motion": "O 97%"}, {"frequency_cm-1": 359, "symmetry": "Bg", "kinetic_energy_and_motion": "O 96%"}, {"frequency_cm-1": 359, "symmetry": "Ag", "kinetic_energy_and_motion": "O 92%"}, {"frequency_cm-1": 383, "symmetry": "Ag", "kinetic_energy_and_motion": "O 93%; stretches Cu–O"}, {"frequency_cm-1": 392, "symmetry": "Bg", "kinetic_energy_and_motion": "O 98%"}, {"frequency_cm-1": 395, "symmetry": "Bg", "kinetic_energy_and_motion": "O 98%"}, {"frequency_cm-1": 447, "symmetry": "Ag", "kinetic_energy_and_motion": "O 100%; stretches Cu–O"}, {"frequency_cm-1": 450, "symmetry": "Bg", "kinetic_energy_and_motion": "O 100%; stretches Cu–O"}, {"frequency_cm-1": 467, "symmetry": "Ag", "kinetic_energy_and_motion": "O 96%"}, {"frequency_cm-1": 488, "symmetry": "Bg", "kinetic_energy_and_motion": "O 99%"}, {"frequency_cm-1": 527, "symmetry": "Ag", "kinetic_energy_and_motion": "O 100%; stretches Cu–O"}, {"frequency_cm-1": 534, "symmetry": "Ag", "kinetic_energy_and_motion": "O 100%; stretches Cu–O"}, {"frequency_cm-1": 536, "symmetry": "Bg", "kinetic_energy_and_motion": "O 100%; stretches Cu–O"}, {"frequency_cm-1": 559, "symmetry": "Ag", "kinetic_energy_and_motion": "O 100%; stretches Cu–O"}, {"frequency_cm-1": 609, "symmetry": "Ag", "kinetic_energy_and_motion": "O 100%; stretches Cu–O"}, {"frequency_cm-1": 609, "symmetry": "Bg", "kinetic_energy_and_motion": "O 71%, Cu 29%; stretches Cu–O"}], "optical_modes_by_where_symmetry_allows_them": {"Raman": "18Ag + 18Bg", "infrared": "20Au + 28Bu"}}, "structure": {"cell": {"a": 6.731, "b": 11.681, "c": 10.493, "beta": 97.13}, "sites": [["La", "4i", 0.4564, 0, 0.7606], ["La", "8j", 0.048, 0.1666, 0.26], ["Cu", "2a", 0, 0, 0], ["Cu", "2c", 0, 0, 0.5], ["Cu", "4e", 0.25, 0.25, 0], ["Cu", "4h", 0, 0.3374, 0.5], ["O", "2d", 0, 0.5, 0.5], ["O", "4g", 0, 0.1667, 0], ["O", "4h", 0, 0.1684, 0.5], ["O", "4i", 0.113, 0, 0.6668], ["O", "4i", 0.1884, 0, 0.1418], ["O", "8j", 0.0973, 0.3375, 0.6693], ["O", "8j", 0.1972, 0.3305, 0.1416]], "relaxed_in": "r²SCAN", "starting_structure": "a calculated one from the Materials Project"}, "ground_state": {"method": "r²SCAN", "program": "dft", "energy_above_hull_meV_per_atom": 69, "magnetic_order": "none"}, "notes_on_the_results": {"notes": ["In r²SCAN the crystal has no gap, so any laser would be in resonance.", "An imaginary frequency means that in r²SCAN the crystal would distort along that vibration. Moving the atoms along the vibration at 204i cm⁻¹ would lower the space group to Cm.", "An imaginary mode, Bu at 204i cm⁻¹, isn't Raman-active, and so isn't among the lines.", "Its harmonic spectrum, by frozen waves, has a mode of 200i cm⁻¹ at the zone-boundary point q = (1, 0, 0) ≡ (0, 1, 0), so the crystal may distort at 0 K, and all of this is for the undistorted structure.", "The remaining notes are on the crystal's structure and ground state.", "Learned potentials relaxed some other structures of this formula and put them higher, and DFT didn't calculate them, so one may still be lower.", "By the formula's charges, there are holes on its Cu or its anions, which r²SCAN may spread too far. So the real crystal may have moments or a gap, as most other salts with such holes do in our calculations."]}, "run_times": {"this_property": ["r²SCAN DFPT Γ-point phonons with their ground state (29 atoms, 245 k-points): 12 h on 16 vCPUs (Intel Xeon)."]}}